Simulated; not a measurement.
{"formula": "Ca2Mg5Au3", "space_group": "Cmc2_1", "property": "relaxed structure and formation energy", "method": {"name": "r²SCAN", "program": "our DFT code", "known_error": "On alloys and other crystals with few anions or none in our tests, it missed measured formation enthalpies by 0.05 eV per atom and volumes by 1.5% on average. Its competing phases and elements may have used any of our builds. Put on one zero, their energies agreed within 0.13 meV per atom in nine of ten, but about one magnetic run in fifty ended in another state."}, "notes": ["A learned potential took the relaxation's first steps, and DFT finished it. No distortion of lower symmetry was looked for, except any that an order of spins or orbitals brings, so the crystal may be unstable against one.", "The values with spin–orbit coupling rest on a further run, with no atom moved. All the others leave it out. In our tests on six compounds, our DFT code and VASP differed by 0.01 eV per atom on average in the coupling's effect on the formation energy.", "The hull is built from a list of measured and predicted phases of these elements, in the same method. Most of those were relaxed by a learned potential and then loosely by DFT, which in a few left the potential's cell as it was.", "In our tests the cohesive energies of 22 transition metals missed by 0.4 eV per atom on average, and a compound carries its elements' errors in proportion.", "The states at the Fermi level are averaged over about 0.1 eV.", "A label such as Ca1 counts that element's sites, in the structure's order.", "The formation energy is relative to fcc Ca, hcp Mg and fcc Au.", "Our list of phases has no other structure of this formula, so none was compared."], "values": {"formation_energy_eV_per_atom": -0.551, "energy_above_hull_meV_per_atom": 34, "cohesive_energy_eV_per_atom": 2.85, "band_gap_eV": 0.0, "states_at_fermi_level_per_eV_per_atom": 0.45, "unenhanced_sommerfeld_coefficient_mJ_per_K2_per_mol_of_atoms": 1.07, "density_g_per_cm3": 5.85, "volume_Å3_per_atom": 22.48, "magnetic_order": "none", "formation_energy_with_spin_orbit_eV_per_atom": -0.567, "band_gap_with_spin_orbit_eV": 0.0, "states_at_fermi_level_with_spin_orbit_per_eV_per_atom": 0.45, "dimensions_of_bonding": 3, "is_polar": true, "nearest_neighbours_Å": {"Mg–Au": 2.72, "Ca–Au": 2.98}, "neighbours": {"Ca1": "5 Au (1 at 2.98, 2 at 3.14 and 2 at 3.29 Å) and 8 Mg at 3.38 to 3.62 Å", "Ca2": "4 Au (2 at 3.09 and 2 at 3.26 Å) and 10 Mg at 3.29 to 3.72 Å", "Mg1": "3 Au (2 at 2.73 and 1 at 2.84 Å), 5 Mg (1 at 3.18, 2 at 3.27 and 2 at 3.47 Å) and 4 Ca (1 at 3.42 and 3 at 3.44 Å)", "Mg2": "4 Au (2 at 2.75 and 2 at 2.76 Å), 5 Mg (1 at 2.93, 2 at 3.24 and 2 at 3.29 Å) and 3 Ca (2 at 3.29 and 1 at 3.46 Å)", "Mg3": "3 Au (1 at 2.72 and 2 at 2.74 Å), 6 Mg at 2.93 to 3.52 Å and 3 Ca (2 at 3.31 and 1 at 3.42 Å)", "Mg4": "4 Au (1 at 2.85, 1 at 2.98 and 2 at 3.16 Å), 7 Mg at 3.29 to 3.52 Å and 3 Ca (2 at 3.62 and 1 at 3.72 Å)", "Mg5": "4 Au (2 at 2.79, 1 at 2.82 and 1 at 2.86 Å), 3 Mg (2 at 3.27 and 1 at 3.51 Å) and 5 Ca (1 at 3.33, 2 at 3.38 and 2 at 3.42 Å) [distorted cuboctahedron]", "Au1": "6 Mg at 2.75 to 3.16 Å and 3 Ca (1 at 2.98 and 2 at 3.09 Å)", "Au2": "7 Mg at 2.72 to 2.85 Å and 2 Ca at 3.26 Å", "Au3": "5 Mg at 2.73 to 2.98 Å and 4 Ca (2 at 3.14 and 2 at 3.29 Å)"}, "lowest_mixture_of_other_formulas": [{"formula": "CaMgAu", "space_group": "Pnma", "share_of_atoms": 0.6, "formation_energy_eV_per_atom": -0.685, "structure_is_from": "OQMD"}, {"formula": "Mg3Au", "space_group": "P6_3cm", "share_of_atoms": 0.4, "formation_energy_eV_per_atom": -0.434, "structure_is_from": "the Materials Project"}], "energy_above_that_mixture_meV_per_atom": 34}, "structure": {"cell": {"a": 4.429, "b": 27.092, "c": 7.494}, "sites": [["Ca", "4a", 0, 0.0261, 0], ["Ca", "4a", 0, 0.3238, 0.0821], ["Mg", "4a", 0, 0.096, 0.3839], ["Mg", "4a", 0, 0.2081, 0.8864], ["Mg", "4a", 0, 0.2098, 0.2776], ["Mg", "4a", 0, 0.3692, 0.5508], ["Mg", "4a", 0, 0.4445, 0.1693], ["Au", "4a", 0, 0.1132, 0.7577], ["Au", "4a", 0, 0.2645, 0.5821], ["Au", "4a", 0, 0.4571, 0.7909]], "relaxed_in": "r²SCAN", "before_relaxation": {"source": "a calculated one from the Alexandria database", "space_group": "Cmc2_1", "cell": {"a": 4.491, "b": 27.206, "c": 7.507}, "sites": [["Ca", "4a", 0, 0.025, 0], ["Ca", "4a", 0, 0.3241, 0.0782], ["Mg", "4a", 0, 0.0967, 0.3805], ["Mg", "4a", 0, 0.2081, 0.882], ["Mg", "4a", 0, 0.2087, 0.2746], ["Mg", "4a", 0, 0.3704, 0.5458], ["Mg", "4a", 0, 0.4443, 0.1722], ["Au", "4a", 0, 0.113, 0.7574], ["Au", "4a", 0, 0.2653, 0.5785], ["Au", "4a", 0, 0.4567, 0.7908]]}}, "notes_on_the_results": {"notes": ["The relaxed crystal is itself among the listed phases, one from Alexandria.", "No lower state came from starting with parallel spins."]}, "run_times": {"relaxation_and_ground_state": ["The learned potential PET-MAD, first guess at the structure, which DFT may not use (20 atoms): 15 s on 4 vCPUs (Intel Xeon).", "Our DFT code, r²SCAN single point, 2 runs (20 atoms): 27 s (80 k-points, light settings) and 37 s (20 k-points, spin-polarised) on 4 vCPUs (AMD EPYC).", "Our DFT code, r²SCAN single point, 3 runs (20 atoms): from 21 s (80 k-points, spin-polarised, light settings) to 28 s (288 k-points) on 16 vCPUs (AMD EPYC), summing to 73 s.", "Our DFT code, r²SCAN relaxation (20 atoms, 135 k-points, 4 steps): 33 s on 16 vCPUs (AMD EPYC).", "Our DFT code, r²SCAN single point with band energies (20 atoms, 120 k-points, bands at 118 k-points): 48 s on 16 vCPUs (AMD EPYC).", "Our DFT code, r²SCAN single point with density of states (20 atoms, 80 k-points, 640-point k-mesh for the density of states): 52 s on 16 vCPUs (AMD EPYC).", "Our DFT code, r²SCAN+SOC single point with density of states (20 atoms, 80 k-points, 640-point k-mesh for the density of states): 3.3 min on 16 vCPUs (AMD EPYC).", "Together these used 1.9 vCPU-hours."]}}